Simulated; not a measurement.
{"formula": "SrPdGeO5", "space_group": "C2/c", "property": "electric field gradients and quadrupole couplings", "method": {"name": "r²SCAN", "program": "dft", "known_error": "In our tests on 74 crystals, 83 quadrupole couplings of various elements lay typically 10% from the measured ones, and within 25% four times in five, though small ones can be far off."}, "notes": ["The gradients are for atoms at rest. Vzz is the tensor's principal value of largest size. A coupling is the size of eQVzz/h, for the isotope's tabulated quadrupole moment Q (Stone, IAEA, INDC(NDS)-0833, 2021). A site's number counts its element's sites in the structure's order."], "caution": "Some of these results are doubtful; see the notes after them.", "values": {"sites": {"Sr": {"Vzz_1e21_V_per_m2": 12.8, "asymmetry": 0.18, "isotope": "87Sr", "quadrupole_coupling_size_MHz": 94.7, "highest_NQR_line_MHz": 15.7}, "Pd": {"Vzz_1e21_V_per_m2": null}, "Ge": {"Vzz_1e21_V_per_m2": 2.62, "asymmetry": 0.1, "isotope": "73Ge", "quadrupole_coupling_size_MHz": 12.4, "highest_NQR_line_MHz": 2.07}, "O1": {"Vzz_1e21_V_per_m2": 14.9, "asymmetry": 0.9, "Vzz_axis": "along c", "isotope": "17O", "quadrupole_coupling_size_MHz": 9.23, "highest_NQR_line_MHz": 2.48}, "O2": {"Vzz_1e21_V_per_m2": 11.9, "asymmetry": 0.74, "Vzz_axis": "at 33° to its shortest bond (to Ge)", "isotope": "17O", "quadrupole_coupling_size_MHz": 7.35, "highest_NQR_line_MHz": 2.03}, "O3": {"Vzz_1e21_V_per_m2": 13.4, "asymmetry": 0.63, "Vzz_axis": "at 25° to its shortest bond (to Ge)", "isotope": "17O", "quadrupole_coupling_size_MHz": 8.3, "highest_NQR_line_MHz": 2.34}}}, "structure": {"cell": {"a": 6.778, "b": 9.181, "c": 7.251, "beta": 115.08}, "sites": [["Sr", "4e", 0, 0.3393, 0.25], ["Pd", "4a", 0, 0, 0], ["Ge", "4e", 0, 0.6945, 0.25], ["O", "4e", 0, 0.0812, 0.25], ["O", "8f", 0.1043, 0.2027, 0.6073], ["O", "8f", 0.1908, 0.4269, 0.9285]], "relaxed_in": "r²SCAN", "starting_structure": "a calculated one from the Alexandria database"}, "ground_state": {"method": "r²SCAN", "program": "dft", "energy_above_hull_meV_per_atom": 32, "magnetic_order": "none"}, "notes_on_the_results": {"notes": ["In 10²¹ V/m², Vzz comes out as −14.1 (asymmetry 0.29) at Pd. That isn't given as a value, since it's what is left of large parts that cancel, on which our codes have disagreed.", "By Löwdin's projections, O1's p orbital along the axis of Vzz holds 1.39 electrons, and the two across it 1.75 each on average; O2's p orbital along the axis of Vzz holds 1.47 electrons, and the two across it 1.75 each on average; O3's p orbital along the axis of Vzz holds 1.45 electrons, and the two across it 1.76 each on average. These counts move charge from anions to cations, so they compare only between sites with like neighbours, and to about 0.03 electron. In our tests such counts followed large changes of a gradient, but not always those of about 10%.", "Where the asymmetry is near 1, Vzz's sign and axis say little.", "The remaining notes are on the crystal's structure and ground state.", "In r²SCAN, a gap as narrow as this crystal's is often half the real one, or less."]}, "run_times": {"this_property": ["r²SCAN single point with electric field gradients (16 atoms, 192 k-points): 8 s on 16 vCPUs (AMD EPYC).", "r²SCAN single point (16 atoms, 192 k-points): 8 s on 16 vCPUs (AMD EPYC).", "Together these used 4.3 vCPU-minutes."]}}